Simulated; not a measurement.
{"formula": "AcPdPt2Ga2", "space_group": "P-3m1", "property": "plasma frequency and Fermi velocity", "method": {"name": "r²SCAN", "program": "The DFT code and BoltzTraP2 26.3.1", "known_error": "In our tests on 28 metals, its plasma frequencies missed the measured ones by 13% in the median and were mostly too high, most of all in the magnets Fe and FeSn, at 1.7 and 2.6 times the measured."}, "notes": ["BoltzTraP2 interpolated the bands from 211 irreducible k-points. The sums over the Fermi surface are at 300 K, without spin–orbit coupling. The plasma frequency is Drude's, unscreened. All electrons are taken to have one mean free path λ, which isn't calculated. Correlations that make electrons heavier are left out."], "values": {"plasma_frequency_eV": 4.68, "rms_fermi_velocity_1e5_m_per_s": 6.76, "resistivity_times_mean_free_path_1e-16_ohm_m2": 16.9, "lowest_plasma_frequency_eV": 2.78, "highest_plasma_frequency_eV": 5.38, "resistivity_times_mean_free_path_along_best_axis_1e-16_ohm_m2": 13.3, "resistivity_times_mean_free_path_along_worst_axis_1e-16_ohm_m2": 37.9}, "structure": {"cell": {"a": 4.357, "c": 7.149}, "sites": [["Ac", "1a", 0, 0, 0], ["Pd", "1b", 0, 0, 0.5], ["Pt", "2d", "1/3", "2/3", 0.2931], ["Ga", "2d", "1/3", "2/3", 0.6587]], "relaxed_in": "r²SCAN", "starting_structure": "a calculated one from the Alexandria database"}, "ground_state": {"method": "r²SCAN", "program": "dft", "energy_above_hull_meV_per_atom": 0, "magnetic_order": "none"}, "notes_on_the_results": {"notes": ["The plasma frequency is 5.38 eV in the ab plane and 2.78 along c, with a root mean square of 4.68. On their own k-mesh, these sums have 0.36 states per eV and atom at the Fermi level.", "The resistivity times λ is 13.3 × 10⁻¹⁶ Ω m² in the ab plane and 37.9 along c, with a harmonic mean of 16.9."]}, "run_times": {"this_property": ["r²SCAN single point with band energies, 2 runs (6 atoms, 450 k-points): 33 s (bands at 82 k-points) and 47 s (bands at 211 k-points) on 4 vCPUs (Intel Xeon).", "r²SCAN single point with band energies (6 atoms, 450 k-points, bands at 320 k-points): 18 s on 16 vCPUs (Intel Xeon).", "BoltzTraP2, band interpolation and Boltzmann transport, 2 runs (6 atoms, 4 bands): 8 s (82 irreducible k-points) and 8 s (211 irreducible k-points) on 4 vCPUs (Intel Xeon).", "Together these used 11 vCPU-minutes."]}}